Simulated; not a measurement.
{"formula": "C7H16N2O4", "space_group": "P2_1", "property": "relaxed structure and formation energy", "method": {"name": "r²SCAN+rVV10", "program": "dft", "known_error": "On molecular and organic crystals with hydrogen in our tests, none with a Hubbard U, it put 14 formation energies 0.1 eV per atom below their measured enthalpies, and made volumes 5% too small, on average. Its competing phases and elements may have used any of our builds. Put on one zero, their energies agreed within 0.13 meV per atom in nine of ten, but about one magnetic run in fifty ended in another state."}, "notes": ["The hull is built from a list of measured and predicted phases of these elements, in the same method. Most of those were relaxed by a learned potential and then loosely by DFT, which in a few left the potential's cell as it was.", "The formation energy leaves out zero-point energy, which matters with so much hydrogen, and in our tests those of compounds rich in N–H bonds lay 0.06 to 0.19 eV per atom below their measured enthalpies.", "The cohesive energy is relative to free atoms, and not to free molecules.", "An organic compound can lie far above the hull and still keep, since its bonds change only over high barriers.", "The groups are judged by their atoms' distances, and leave out bonds to metals.", "A label such as C1 counts that element's sites, in the structure's order.", "The formation energy is relative to graphite, H₂ molecules, O₂ molecules and N₂ molecules.", "Our list of phases has no other structure of this formula, so none was compared.", "In a crystal of molecules, the gap in r²SCAN+rVV10 was typically 35 to 45% narrower than by G₀W₀ in our tests."], "values": {"formation_energy_eV_per_atom": -0.481, "energy_above_hull_meV_per_atom": 88, "cohesive_energy_eV_per_atom": 4.35, "band_gap_eV": 4.96, "gap_is_direct": false, "least_direct_gap_eV": 5.0, "density_g_per_cm3": 1.36, "volume_Å3_per_atom": 8.11, "magnetic_order": "none", "covalent_groups_of_non_metals_per_formula_unit": {"C6H15N2O2": 1, "CHO2": 1}, "dimensions_of_bonding": 0, "is_polar": true, "nearest_neighbours_Å": {"H–N": 1.02, "C–H": 1.09, "C–O": 1.25}, "neighbours": {"C1, C3 and C6": "2 H at 1.09 to 1.10 Å (107 to 108° apart) and 2 C at 1.52 to 1.53 Å (C–C–C 111 to 115°)", "C2": "2 H at 1.09 Å (108° apart), 1 N at 1.49 Å and 1 C at 1.52 Å (N–C–C 112°)", "C4": "2 O at 1.25 and 1.26 Å (126° apart) and 1 C at 1.53 Å", "C5": "1 H at 1.11 Å and 2 O at 1.25 and 1.26 Å (O–C–O 125°)", "C7": "1 H at 1.09 Å, 1 N at 1.48 Å and 2 C at 1.53 Å", "H1": "1 N at 1.02 Å, facing 1 O at 2.09 Å (N–H···O 151°)", "H2, H3, H6, H7, H8, H9, H11, H14, H15 and H16": "1 C at 1.09 to 1.11 Å", "H4, H5 and H12": "1 N at 1.05 Å, facing 1 O at 1.68 Å (N–H···O 164 to 169°)", "H10 and H13": "1 N at 1.03 to 1.04 Å, facing 1 O at 1.76 to 1.82 Å (N–H···O 165 to 175°)", "O1, O2, O3 and O4": "1 C at 1.25 to 1.26 Å", "N1 and N2": "3 H at 1.02 to 1.05 Å and 1 C at 1.48 to 1.49 Å"}, "lowest_mixture_of_other_formulas": [{"formula": "NH3·H2O", "space_group": "Pbca", "share_of_atoms": 0.483, "formation_energy_eV_per_atom": -0.675}, {"formula": "C", "share_of_atoms": 0.224}, {"formula": "H2O", "space_group": "R-3", "share_of_atoms": 0.207, "formation_energy_eV_per_atom": -1.067, "structure_is_from": "the Materials Project"}, {"formula": "CH4", "space_group": "I-43m", "share_of_atoms": 0.086, "formation_energy_eV_per_atom": -0.258, "structure_is_from": "the Materials Project"}], "energy_above_that_mixture_meV_per_atom": 88}, "structure": {"cell": {"a": 5.367, "b": 7.443, "c": 11.79, "beta": 92.54}, "sites": [["C", "2a", 0.1036, 0, 0.1891], ["C", "2a", 0.1365, 0.7505, 0.725], ["C", "2a", 0.1157, 0.1595, 0.2702], ["C", "2a", 0.3596, 0.2213, 0.9333], ["C", "2a", 0.3397, 0.6709, 0.4319], ["C", "2a", 0.3627, 0.9284, 0.167], ["C", "2a", 0.3678, 0.7708, 0.084], ["H", "2a", -0.0156, 0.9894, 0.657], ["H", "2a", -0.0119, 0.8943, 0.2245], ["H", "2a", 0.0144, 0.0414, 0.1081], ["H", "2a", 0.0434, 0.625, 0.128], ["H", "2a", 0.1111, 0.8547, 0.5608], ["H", "2a", 0.198, 0.8025, 0.8081], ["H", "2a", 0.1786, 0.1152, 0.3555], ["H", "2a", 0.2772, 0.6566, 0.6966], ["H", "2a", 0.2524, 0.2568, 0.2414], ["H", "2a", 0.2965, 0.9764, 0.6502], ["H", "2a", 0.273, 0.808, 0.0036], ["H", "2a", 0.2747, 0.4972, 0.0822], ["H", "2a", 0.3045, 0.5885, 0.2123], ["H", "2a", 0.4588, 0.8869, 0.2469], ["H", "2a", 0.4735, 0.0367, 0.1317], ["H", "2a", 0.5081, 0.2163, 0.5075], ["O", "2a", 0.1288, 0.7402, 0.439], ["O", "2a", 0.245, 0.306, 0.0066], ["O", "2a", 0.267, 0.1025, 0.868], ["O", "2a", 0.3951, 0.5521, 0.3609], ["N", "2a", 0.1304, 0.904, 0.6443], ["N", "2a", 0.2391, 0.6121, 0.1299]], "relaxed_in": "r²SCAN+rVV10", "before_relaxation": {"source": "a measured one from the Crystallography Open Database", "space_group": "P2_1", "cell": {"a": 5.431, "b": 7.546, "c": 12.095, "beta": 93.42}, "sites": [["C", "2a", 0.112, 0, 0.1892], ["C", "2a", 0.121, 0.7506, 0.7297], ["C", "2a", 0.1241, 0.1553, 0.2702], ["C", "2a", 0.3584, 0.228, 0.933], ["C", "2a", 0.3595, 0.6566, 0.4313], ["C", "2a", 0.3679, 0.9289, 0.1681], ["C", "2a", 0.3701, 0.7746, 0.0861], ["H", "2a", 0.004, 0.9597, 0.65], ["H", "2a", 0.009, 0.9187, 0.227], ["H", "2a", 0.011, 0.0387, 0.116], ["H", "2a", 0.078, 0.6227, 0.13], ["H", "2a", 0.132, 0.8487, 0.569], ["H", "2a", 0.166, 0.7987, 0.807], ["H", "2a", 0.173, 0.1177, 0.349], ["H", "2a", 0.25, 0.6697, 0.709], ["H", "2a", 0.259, 0.2377, 0.256], ["H", "2a", 0.277, 0.9577, 0.646], ["H", "2a", 0.279, 0.8057, 0.015], ["H", "2a", 0.295, 0.5327, 0.086], ["H", "2a", 0.301, 0.6027, 0.195], ["H", "2a", 0.462, 0.8847, 0.245], ["H", "2a", 0.474, 0.0327, 0.134], ["H", "2a", 0.498, 0.1977, 0.521], ["O", "2a", 0.1556, 0.7139, 0.4495], ["O", "2a", 0.2535, 0.3132, 0.004], ["O", "2a", 0.2622, 0.1108, 0.8711], ["O", "2a", 0.4047, 0.5472, 0.3583], ["N", "2a", 0.1217, 0.8941, 0.6457], ["N", "2a", 0.246, 0.6159, 0.1294]]}}, "measured": ["Measured at an unlisted temperature: a = 5.431 Å, b = 7.546 Å, c = 12.095 Å and β = 93.42° (Suresh and Vijayan, Acta Crystallographica B, 1995; COD 2101303). The relaxed volume is 4.9% smaller. In the measured cell, the relaxed fractional coordinates put the farthest atom 0.30 Å from its measured place. One C atom's nearest O in the measured crystal lies at 1.22 Å, and in the relaxed one those two lie 1.25 Å apart. Either the calculation or the measurement may be at fault, since published coordinates are often much less sure than the cell."], "notes_on_the_results": {"notes": ["DFT reaches this structure both by itself and after a learned potential has taken the relaxation's first steps. No distortion of lower symmetry was looked for, except any that an order of spins or orbitals brings, so the crystal may be unstable against one.", "The strongest bonds, judged by their lengths, form separate C₆H₁₅O₂N₂ and HCO₂ groups, and the shortest contact between those is H–O at 1.68 Å. Between atoms other than H it is O–N at 2.70 Å.", "No moments survive from a start with parallel spins.", "The band gap is indirect, from a point near k = (0.28, 0, 0.45) to the zone-boundary point k = (0.5, 0, 0). The least direct gap lies at a point near k = (0.32, 0, 0.1). Here k is in the reciprocal axes of the conventional cell."]}, "run_times": {"relaxation_and_ground_state": ["The learned potential PET-MAD, first guess at the structure, which DFT may not use (58 atoms): 33 s on 4 vCPUs (AMD EPYC).", "r²SCAN+rVV10 single point, 2 runs (58 atoms, 24 k-points, spin-polarised): 18 to 21 s each on 16 vCPUs (Intel Xeon).", "r²SCAN+rVV10 relaxation, 4 runs (58 atoms): from 22 s (18 k-points, 7 steps) to 45 s (24 k-points, 11 steps) on 16 vCPUs (Intel Xeon), summing to 2.4 min.", "r²SCAN+rVV10 single point with band energies, 3 runs (58 atoms, 24 k-points): from 13 s (bands at 10 k-points) to 77 s (bands at 77 k-points) on 16 vCPUs (Intel Xeon), summing to 1.8 min.", "Together these used 79 vCPU-minutes."]}}